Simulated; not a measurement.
{"formula": "RbCrP2Se2S5", "space_group": "C2", "property": "band gap", "method": {"name": "HSE06, without phonons or spin–orbit coupling", "program": "dft", "known_error": "In our tests on 44 magnetic insulators of 3d metals, HSE06 missed the measured gap, mostly an edge of absorption, by 0.7 eV on average, and was usually too wide."}, "notes": ["Whether the gap is direct is judged in the zone of the magnetic cell, which is twice as large as the crystal's primitive cell and folds its bands.", "HSE06 can open a false gap in a magnetic chalcogenide, pnictide or intermetallic compound of V, Cr, Fe, Co or Ni that is really a metal, or make a real gap far too wide: in one of our tests three times the measured one.", "Excitations within a partly filled d shell can absorb light far below this gap.", "The remaining notes are on the crystal's structure and ground state.", "r²SCAN+rVV10 can choose the wrong magnetic order, or give one to a crystal that really has none."], "structure": {"cell": {"a": 8.713, "b": 9.748, "c": 6.515, "beta": 96.7}, "sites": [["Rb", "2a", 0, 0, 0], ["Cr", "2b", 0, 0.6148, 0.5], ["P", "4c", 0.1988, 0.2718, 0.5776], ["Se", "4c", 0.1614, 0.6403, 0.2032], ["S", "2b", 0, 0.1438, 0.5], ["S", "4c", 0.1436, 0.446, 0.7181], ["S", "4c", 0.1788, 0.7847, 0.6667]], "relaxed_in": "r²SCAN+rVV10", "starting_structure": "a calculated one from the Open Quantum Materials Database"}, "values": {"band_gap_eV": 2.78, "gap_type": "indirect", "least_direct_gap_eV": 2.81}, "ground_state": {"method": "r²SCAN+rVV10", "program": "dft", "energy_above_hull_meV_per_atom": 5, "band_gap_eV": 1.95, "magnetic_order": "antiferromagnetic"}, "run_times": {"this_property": ["HSE06 single point with band energies (22 atoms, 16 k-points, bands at 6 k-points, spin-polarised): 58 s on 32 vCPUs (Intel Xeon)."]}}